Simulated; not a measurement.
{"formula": "Ba5GeSi2", "space_group": "I4/mcm", "property": "Bader charges", "method": {"name": "r²SCAN, with Bader's analysis of the density", "program": "our DFT code", "known_error": "In our tests on over 100 crystals, our DFT code's and VASP's mean charges of an element differed by 0.01 e in the median, and by about 0.3 e at most, in perchlorates, where our DFT code's match a calculation with all the electrons."}, "notes": ["A Bader charge is not an oxidation state: in a salt it's usually smaller, and in an alloy it also counts how the atoms share the space.", "Our own script averages the atoms' charges, and gives any maximum of the density on a bond between two like atoms of a non-metal or metalloid to those atoms.", "Electrons between the atoms, as in an electride, count as an atom's unless the density has a maximum there."], "values": {"mean_charges_e": {"Ba": 1.08, "Ge": -2.2, "Si": -1.6}, "mean_basin_volumes_Å3": {"Ba": 33.7, "Ge": 55.6, "Si": 38.8}}, "structure": {"cell": {"a": 8.529, "c": 16.587}, "sites": [["Ba", "4c", 0, 0, 0], ["Ba", "16l", 0.1837, 0.6837, 0.1409], ["Ge", "4a", 0, 0, 0.25], ["Si", "8h", 0.3987, 0.8987, 0]], "relaxed_in": "r²SCAN", "starting_structure": "a calculated one from the Alexandria database"}, "ground_state": {"method": "r²SCAN", "program": "our DFT code", "energy_above_hull_meV_per_atom": 19, "magnetic_order": "none"}, "run_times": {"this_property": ["Our DFT code, r²SCAN single point with Bader charges (16 atoms, 147 k-points): 42 s on 4 vCPUs (AMD EPYC)."]}}